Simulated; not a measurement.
{"formula": "InGa2Te4", "space_group": "P-42m", "property": "electric field gradients and quadrupole couplings", "method": {"name": "r²SCAN+rVV10", "program": "dft", "known_error": "In our tests on 74 crystals, 83 quadrupole couplings of various elements lay typically 10% from the measured ones, and within 25% four times in five, though small ones can be far off."}, "notes": ["The gradients are for atoms at rest. Vzz is the tensor's principal value of largest size. A coupling is the size of eQVzz/h, for the isotope's tabulated quadrupole moment Q (Stone, IAEA, INDC(NDS)-0833, 2021).", "Spin–orbit coupling is left out, which can move the gradients at and beside In and Te. In our tests it moved some heavy elements' by next to nothing, and Bi's in Bi₂Se₃ by over half."], "caution": "Some of these results are doubtful; see the notes after them.", "values": {"sites": {"In": {"Vzz_1e21_V_per_m2": 2.33, "asymmetry": 0.0, "isotope": "115In", "quadrupole_coupling_size_MHz": 43.5, "highest_NQR_line_MHz": 7.26}, "Ga": {"Vzz_1e21_V_per_m2": -0.78, "asymmetry": 0.37, "Vzz_axis": "at right angles to c", "isotope": "69Ga", "quadrupole_coupling_size_MHz": 3.22, "highest_NQR_line_MHz": 1.65}, "Te": {"Vzz_1e21_V_per_m2": -26.7, "asymmetry": 0.5}}}, "structure": {"cell": {"a": 6.316, "c": 5.765}, "sites": [["In", "1a", 0, 0, 0], ["Ga", "2f", 0.5, 0, 0.5], ["Te", "4n", 0.2747, 0.2747, 0.2402]], "relaxed_in": "r²SCAN+rVV10", "starting_structure": "a calculated one from the Alexandria database"}, "ground_state": {"method": "r²SCAN+rVV10", "program": "dft", "energy_above_hull_meV_per_atom": 104, "magnetic_order": "none"}, "notes_on_the_results": {"notes": ["By Löwdin's projections, Ga's p orbital along the axis of Vzz holds 0.61 electrons, and the two across it 0.60 each on average. These counts move charge from anions to cations, so they compare only between sites with like neighbours, and to about 0.03 electron. In our tests an imbalance of under 0.2 electron followed the gradient poorly.", "At In and Te, a coarser mesh of k-points may change the gradient by up to a quarter, or by 0.04 × 10²¹ V/m² where it is small."]}, "run_times": {"this_property": ["r²SCAN+rVV10 single point with electric field gradients, 2 runs (7 atoms): 10 s (784 k-points) and 13 s (1,620 k-points) on 16 vCPUs (AMD EPYC).", "r²SCAN+rVV10 single point (7 atoms, 384 k-points): 55 s on 4 vCPUs (Intel Xeon).", "Together these used 9.8 vCPU-minutes."]}}